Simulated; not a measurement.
{"step": "CH3CCHC(CH2)O* → CH2CCHC(CH2)O* + H*", "face": "Mo(110)", "about": "Part of a network of reactions for the thermal atomic layer deposition of Mo on itself. The slab was cut from the crystal at rev-vdW-DF2's lattice (a = 3.149 Å), and is 6.7 Å thick, with its lowest 50% of atoms held. In rev-vdW-DF2's tests of this slab with Cl, CO and an adatom, a finer k-mesh than the energies' moved an energy of adsorption by up to 0.03 eV (1.5%), a wider cell (where the site was the same) by 0.02 eV (0.8%), and more held layers by 0.02 eV (0.9%), where the percentages are of those energies' mean size. ", "method": "Plane-wave PAW DFT in our DFT code. rev-vdW-DF2 made the structures and vibrations, from starts that learned potentials proposed, and r²SCAN+rVV10, optB88-vdW and RPBE are single points on those structures. optB88-vdW is close kin to rev-vdW-DF2, so their agreement shows little, and RPBE has no dispersion, so it binds large fragments too weakly. A star marks what is adsorbed. Each fragment is alone in its cell on a clean face, where a film that grows is crowded and rough. Energies are electronic, with no zero-point energy unless they say so. The slab is Mo64, with its lowest 32 atoms held, in a cell of 1.12 nm² by 22.5 Å, with a dipole correction. Its k-mesh is 2×2 shifted for structures and 3×3 for energies, which are extrapolated from a Gaussian smearing of 0.2 eV. Each energy had a search for lower electronic states. rev-vdW-DF2's also tested for a magnet, and the other methods have spin only where it found one. Wavenumbers are with the slab held still, so by the reduced mass the stretch of a bond to one of its atoms is too low, by up to about half where that atom is much the lighter. Reactants and products are each at their lowest found, and apart, from runs that aren't among those timed here. Atoms count as bonded within 1.22 times the sum of their covalent radii plus 0.1 Å, and hollows of different stacking aren't told apart.", "search": "The learned potential PET-MAD began 18 scans and 40 guesses with the bonds half made, and refined the lowest, which it also tried at 24 other places. Another learned potential climbed from 32 copies of the lowest tops. DFT tried 2 of the lowest paths, and a lower one may exist. Moves between sites and conformers are taken to be faster than the step. One calculator jumped between all these structures, which is the likely cause of any warning on its trajectory's energy.", "known_errors": ["Against 15 barriers of small molecules on Ru, Rh, Ir and NiAl, derived from measurements (three are those of functionals that match molecular beams, one of them RPBE), the mean absolute error was 0.41 eV (46% of the mean size) in rev-vdW-DF2, 0.50 (55%) in r²SCAN+rVV10, 0.35 (39%) in optB88-vdW and 0.16 (18%) in RPBE. On average rev-vdW-DF2 put the 7 from the gas 0.56 eV (77%) too low, the 5 splittings on the surface 0.29 eV (31%) too low and the 3 recombinations 0.28 eV (22%) too high. In rev-vdW-DF2, 29 differences between them of over 0.2 eV (0.87 on average) were 58% off, and 86% had the right sign. So rev-vdW-DF2 missed our pass mark (0.2 eV and 25%, with differences under 50% off and 85% right in sign). RPBE met it. Trends between faces are barely tested. No measured case had a halogen, a precursor or a large ligand, or was on Mo or a silicide.", "A random 162 steps were searched again on PET-MAD alone, about three times as hard and from another seed. In rev-vdW-DF2 its top was over 0.1 eV lower (about 14% of a typical barrier) in 24, and that much higher in 11. Only 10 of the lower ones were converged saddles that lead to the products, and those were at most 0.5 eV lower.", "As a test of the program alone, VASP made r²SCAN+rVV10 single points on the same structures for 1099 steps of smaller fragments without spin. Its barriers differed from our DFT code's by a mean 0.004 eV (0.6% of their mean size), and by at most 0.03."], "outcome": "The top is a saddle that was converged on DFT's forces, with a negative curvature along its mode. DFT relaxations from its two sides gave the structures before and after it. Those could stop at 0.05 eV/Å, so either may be a shelf and no true minimum.", "top_above_the_reactants_eV": {"rev-vdW-DF2": 0.51, "r²SCAN+rVV10": 0.54, "optB88-vdW": 0.56, "RPBE": 0.56, "range": "0.05 eV, 9% of their mean size (0.05 eV without RPBE)"}, "reaction_energy_eV": {"rev-vdW-DF2": -0.17, "r²SCAN+rVV10": -0.21, "optB88-vdW": -0.17, "RPBE": -0.09, "range": "0.12 eV, 75% of their mean size (0.04 eV without RPBE)", "signs": "agree"}, "rates": {"about": "By transition-state theory, at kT/h over the highest in free energy of the top and the two sides, with no tunnelling, diffusion or count of equivalent paths. Where two fragments meet, a constant is per site, and is to be multiplied by both coverages. The adsorbate's atoms vibrate harmonically on a rigid slab, with imaginary modes and those under 50 cm⁻¹ raised to that, which understates the entropy of what is loosely bound.", "°C": [200, 300, 400], "forward": {"rev-vdW-DF2_zero_point_change_to_the_top_eV": -0.15, "rev-vdW-DF2_prefactor_over_the_top_at_300_°C_per_s": "5.1e+12", "log10_rate_constant_per_s": {"rev-vdW-DF2": [8.8, 9.5, 10.1], "r²SCAN+rVV10": [8.4, 9.2, 9.8], "optB88-vdW": [8.3, 9.1, 9.7], "RPBE": [8.2, 9.0, 9.6], "range": [0.6, 0.5, 0.5], "range_without_RPBE": [0.5, 0.4, 0.4]}}, "backward": {"rev-vdW-DF2_zero_point_change_to_the_top_eV": -0.01, "rev-vdW-DF2_prefactor_over_the_top_at_300_°C_per_s": "8.0e+12", "log10_rate_constant_per_s": {"rev-vdW-DF2": [5.7, 7.0, 7.9], "r²SCAN+rVV10": [5.0, 6.4, 7.4], "optB88-vdW": [5.2, 6.6, 7.6], "RPBE": [6.0, 7.2, 8.1], "range": [1.0, 0.8, 0.7], "range_without_RPBE": [0.7, 0.6, 0.5]}}}, "in_rev-vdW-DF2": {"apart": {"CH3CCHC(CH2)O*": "C to 2 Mo (×2); C to 1 Mo (×2); O to 2 Mo; C to 3 Mo", "CH2CCHC(CH2)O*": "C to 2 Mo; C to 3 Mo; C to 1 Mo (×3); O to 2 Mo", "H*": "H to 3 Mo"}, "along_the_path": {"before": {"eV_against_the_top_on_the_structures_mesh": -0.51, "parting_C9–H10_Å": 1.13, "bonded": "C to 2 Mo (×2); C to 1 Mo (×2); O to 2 Mo; C to 3 Mo"}, "top": {"eV_against_the_top_on_the_structures_mesh": 0.0, "parting_C9–H10_Å": 1.61, "bonded": "C to 2 Mo (×2); C to 1 Mo (×2); O to 2 Mo; C to 3 Mo; H to 1 Mo"}, "after": {"eV_against_the_top_on_the_structures_mesh": -0.44, "parting_C9–H10_Å": 2.5, "bonded": "C to 2 Mo (×2); C to 1 Mo (×2); O to 2 Mo; C to 3 Mo; H to 3 Mo"}}, "at_the_top": {"bonds_to_the_slab_Å": {"C1–Mo(s)": [2.34, 2.6], "C4–Mo(s)": [2.23], "O5–Mo(s)": [2.13, 2.22], "C6–Mo(s)": [2.44, 2.44], "C8–Mo(s)": [2.2, 2.21, 2.4], "C9–Mo(s)": [2.33], "H10–Mo(s)": [1.83]}, "own_bonds_Å": {"C1–C4": 1.44, "C4–O5": 1.37, "C4–C6": 1.47, "C6–C8": 1.49, "C8–C9": 1.46}, "bader_charge_e": -1.9, "bader_charges_e": {"C1": -0.29, "C4": 0.41, "O5": -1.1, "C6": -0.23, "C8": -0.55, "C9": -0.13}, "work_function_eV": {"clean": 4.84, "with_it": 4.24}, "d_band_centre_of_the_bonded_atoms_when_clean_eV": -0.21, "largest_move_of_a_slab_atom_Å": 0.25, "wavenumbers_cm-1": "965i 159 162 204 250 302 311 350 368 380 413 443 536 563 628 649 772 795 849 907 917 957 1019 1048 1133 1206 1219 1289 1376 1395 1608 2821 2939 2955 3032 3060", "structure_Å": "C1 0.00 0.00 2.12; H2 0.79 0.48 2.71; H3 -0.07 -1.09 2.33; C4 -1.27 0.66 2.02; O5 -2.38 -0.08 1.71; C6 -1.43 2.12 1.97; H7 -0.83 2.69 2.70; C8 -2.80 2.58 1.60; C9 -3.65 3.46 2.40; H10 -4.27 4.70 1.59; H11 -3.15 4.16 3.07; H12 -4.56 3.03 2.83; Mo(s) 0.56 -1.51 0.08; Mo(s) -0.28 1.09 0.07; Mo(s) -2.21 -1.54 0.04; Mo(s) -3.33 1.01 0.14; Mo(s) -1.30 3.62 0.04; Mo(s) -4.00 3.67 0.10"}}, "run_times": ["a search for a fragment's poses with the learned potential PET-MAD (76 atoms): 403 s on 16 vCPUs (AMD EPYC).", "a search for a step's saddles with the learned potential PET-MAD (76 atoms): 818 s on 16 vCPUs (Intel Xeon).", "rev-vdW-DF2 search for a saddle and its ends in our DFT code, with the learned potential PET-MAD choosing the steps (76 atoms): 1,452 s on 16 vCPUs (Intel Xeon).", "rev-vdW-DF2 relaxation of a slab in our DFT code (64 atoms): 29 s on 16 vCPUs (AMD EPYC).", "rev-vdW-DF2 single point on a slab in our DFT code, with a search for lower electronic states, 3 runs (64 to 76 atoms): 19 to 262 s each on 16 vCPUs (AMD EPYC).", "r²SCAN+rVV10 single point on a slab in our DFT code, with a search for lower electronic states, 2 runs (64 to 76 atoms): 123 to 285 s each on 16 vCPUs (AMD EPYC).", "optB88-vdW single point on a slab in our DFT code, with a search for lower electronic states, 2 runs (64 to 76 atoms): 37 to 78 s each on 16 vCPUs (AMD EPYC, Intel Xeon).", "RPBE single point on a slab in our DFT code, with a search for lower electronic states, 2 runs (64 to 76 atoms): 32 to 115 s each on 16 vCPUs (AMD EPYC, Intel Xeon).", "searches for saddles and their ends with a learned potential, and not DFT (76 atoms): 13 s on one shared H100.", "rev-vdW-DF2 force constants of an adsorbate by finite differences in our DFT code, 2 runs (76 atoms): 474 to 576 s each on 16 vCPUs (AMD EPYC)."]}